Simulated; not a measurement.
{"formula": "PbZrO3", "space_group": "Pnma", "property": "Seebeck coefficient against doping and temperature", "of": {"carriers": "electrons"}, "method": {"name": "Boltzmann equation at a constant relaxation time, on r²SCAN's bands with spin–orbit coupling", "program": "The DFT code and BoltzTraP2 26.3.1", "known_error": "In our only tests with gaps over 1 eV in r²SCAN, on three oxides and TiCoSb, whose gaps reach 2.2 eV, it fell short of all 14 measured coefficients, typically by a third. Our checks add no k-points between the lines that a note describes, so a value can occasionally be off by several times what they show, above all where many bands cross near an edge, as in a supercell."}, "notes": ["Each mass is that of one parabolic band with as many electrons and the same conductivity or Seebeck coefficient.", "The values without an axis are for grains of all orientations side by side.", "While one sign of carrier conducts, the coefficient depends on how the relaxation time changes with energy, and not on its length. The second set of values has scattering in proportion to the density of states, which in doped crystals missed measurements by more, nearly always falling short, and sometimes had the wrong sign.", "Doping only moves the Fermi level in the static crystal's bands, which is crude at 10²¹ per cm³. Phonon drag and polarons are left out, and whether the crystal can be so doped or so heated isn't calculated.", "The remaining notes are on the crystal's structure and ground state.", "The gap in r²SCAN is typically 20 to 30% too narrow, by our tests.", "With spin–orbit coupling a gap in r²SCAN is usually too narrow, so it needn't be nearer the real one than the gap without."], "caution": "The crystal's structure or ground state is in some doubt; see the notes after the results.", "structure": {"cell": {"a": 5.853, "b": 8.255, "c": 5.847}, "sites": [["Pb", "4c", 0.0132, 0.25, 0.4924], ["Zr", "4a", 0, 0, 0], ["O", "4c", 0.4916, 0.25, 0.5703], ["O", "8d", 0.2177, 0.5379, 0.7173]], "relaxed_in": "r²SCAN", "starting_structure": "a calculated one from the Materials Project"}, "values": {"net_doping_per_cm3": [1e+18, 1e+19, 1e+20, 1e+21], "seebeck_coefficient_microvolt_per_K": {"300 K": [-395, -206, -75, -39], "600 K": [-506, -312, -156, -77], "900 K": [-595, -400, -225, -110]}, "seebeck_coefficient_with_scattering_by_density_of_states_microvolt_per_K": {"300 K": [-345, -159, -24, 6], "600 K": [-430, -236, -64, 11], "900 K": [-491, -294, -112, 3]}, "seebeck_coefficient_by_axis_microvolt_per_K": {"a": {"300 K": [-393, -204, -76, -47], "600 K": [-510, -318, -167, -90], "900 K": [-610, -415, -243, -125]}, "b": {"300 K": [-396, -206, -72, -31], "600 K": [-500, -306, -144, -65], "900 K": [-581, -385, -209, -97]}, "c": {"300 K": [-396, -206, -78, -41], "600 K": [-512, -319, -166, -80], "900 K": [-606, -411, -237, -113]}}, "conductivity_over_relaxation_time_1e18_per_ohm_m_s": {"300 K": [0.061, 0.6, 5.3, 36], "600 K": [0.055, 0.54, 4.9, 32], "900 K": [0.046, 0.46, 4.2, 28]}, "conductivity_over_relaxation_time_by_axis_1e18_per_ohm_m_s": {"a": {"300 K": [0.046, 0.45, 3.9, 33], "600 K": [0.041, 0.41, 3.7, 30], "900 K": [0.036, 0.36, 3.4, 26]}, "b": {"300 K": [0.092, 0.91, 8.1, 42], "600 K": [0.082, 0.81, 7.1, 38], "900 K": [0.066, 0.65, 5.8, 33]}, "c": {"300 K": [0.046, 0.45, 4.0, 33], "600 K": [0.042, 0.42, 3.9, 29], "900 K": [0.037, 0.36, 3.4, 25]}}, "fermi_level_above_the_conduction_band_bottom_eV": {"300 K": [-0.05, 0.02, 0.15, 0.4], "600 K": [-0.17, -0.04, 0.12, 0.37], "900 K": [-0.32, -0.14, 0.06, 0.33]}, "conductivity_mass_in_electron_masses": {"300 K": [0.46, 0.47, 0.53, 0.79], "600 K": [0.51, 0.52, 0.57, 0.87], "900 K": [0.61, 0.62, 0.67, 1.0]}, "seebeck_mass_in_electron_masses": {"300 K": [0.46, 0.47, 0.55, 1.3], "600 K": [0.55, 0.56, 0.69, 1.3], "900 K": [0.73, 0.75, 0.86, 1.4]}, "highest_power_factor_over_relaxation_time_1e10_W_per_m_K2_s": {"300 K": 5.6, "600 K": 19, "900 K": 34}, "doping_at_that_power_factor_per_cm3": {"300 K": 5e+20, "600 K": 8e+20, "900 K": 8e+20}, "seebeck_coefficient_at_that_power_factor_microvolt_per_K": {"300 K": -51, "600 K": -84, "900 K": -118}, "with_a_coefficient_of_at_least_100_microvolt_per_K": {"highest_power_factor_over_relaxation_time_1e10_W_per_m_K2_s": {"300 K": 2.9, "600 K": 19}, "doping_at_that_power_factor_per_cm3": {"300 K": 3e+19, "600 K": 5e+20}, "seebeck_coefficient_at_that_power_factor_microvolt_per_K": {"300 K": -126, "600 K": -101}}, "gap_of_these_bands_eV": 2.78}, "ground_state": {"method": "r²SCAN", "program": "dft", "energy_above_hull_meV_per_atom": 46, "magnetic_order": "none"}, "notes_on_the_results": {"notes": ["The bands have a gap of 2.78 eV, against a gap of 3.11 eV without spin–orbit coupling.", "Within 0.3 eV of their bottom, the conduction bands have minima at Γ (one valley) and at the zone-boundary point k = (0.5, 0, 0.5) (one valley, shared by 2 bands, 0.21 eV higher). Here k is in the reciprocal axes of the conventional cell. Valleys with a barrier of under 15 meV between them count as one. Where two bands cross, the interpolation can make the crossing look like a valley.", "The sums count the calculated bands' states within 1.2 eV of the band edges, with BoltzTraP2's limit on the Fermi function's argument (fd._FD_XMAX) set to 60. For the second set, our script finds the mean squared velocity at each energy in bins of 0.005 meV, on up to eight randomly shifted k-meshes.", "BoltzTraP2 interpolated the bands from 519 k-points that symmetry leaves distinct, and misses further points near the edges by about 1 meV. The crystal's lattice planes lie up to 8.3 Å apart, so each k-point near a band edge was put on a line of 12 across the zone, at right angles to those planes. As a check, the sums were repeated with lines of half as many, and with a Fourier series that is smoother from one line to the next, each time with other random shifts. That changes the given tables of Seebeck coefficients and conductivities by 2% or less, with a coefficient's size taken as at least 86 μV/K and at most 500.", "The highest power factor is sought among the dopings of 10¹⁷ to 10²¹ per cm³ that give the coefficient the carriers' own sign, and leave the Fermi level within 0.5 eV of the gap. At 300 and 600 K its coefficient is under 100 μV/K in size, so the carriers' own conduction of heat would leave a poor thermoelectric.", "The remaining notes are on the crystal's structure and ground state.", "Another structure of this formula, a measured one (COD 2003071) in space group Pbam, lies 12 meV per atom below the crystal."]}, "run_times": {"this_property": ["r²SCAN+SOC single point with band energies, 3 runs (20 atoms, 36 k-points): from 14 s (bands at 36 k-points) to 61 s (bands at 100 k-points) on 16 vCPUs, summing to 90 s.", "r²SCAN+SOC single point with band energies, 2 runs (20 atoms, 36 k-points): 2.8 min (bands at 187 k-points) and 3.0 min (bands at 186 k-points) on 16 vCPUs (Intel Xeon).", "BoltzTraP2, band interpolation and Boltzmann transport, 3 runs (20 atoms, 15 bands): from 23 s (519 irreducible k-points) to 25 s (350 irreducible k-points) on 4 vCPUs (AMD EPYC), summing to 72 s.", "BoltzTraP2, band interpolation and search for valleys (20 atoms, 15 bands, 152 irreducible k-points): 3 s on 4 vCPUs (AMD EPYC).", "Together these used 2.0 vCPU-hours."]}}